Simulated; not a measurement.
{"formula": "Bi3RhO7", "space_group": "C222_1", "property": "surface energy and work function", "of": {"face": "(1 1 0)", "termination": "2 Bi, with 2 O at 0.69 Å beneath it as cut"}, "method": {"name": "r²SCAN on a slab", "program": "dft", "known_error": "In our r²SCAN tests, work functions were 0.2 eV too low on average and up to 0.7 (37 faces of 16 crystals), and five elements' mean surface energies within 21% of measurement; compounds' are untested."}, "notes": ["The surface stress is rough: in our test on one face of a metal, it went from 0.8 to 1.9 N/m with the mesh and the thickness.", "The slab is bare and stoichiometric. A learned potential (PET-OMat) chose its cut and starting positions, from which r²SCAN relaxed it, with its middle held. A reconstruction may have been missed, and no other thickness was tried.", "The values leave out spin–orbit coupling."], "structure": {"cell": {"a": 7.725, "b": 10.521, "c": 7.452}, "sites": [["Bi", "4a", 0.0268, 0, 0], ["Bi", "8c", 0.233, 0.2676, 0.7556], ["Rh", "4a", 0.4998, 0, 0], ["O", "4b", 0, 0.14, 0.25], ["O", "4b", 0, 0.5638, 0.25], ["O", "4b", 0, 0.8578, 0.25], ["O", "8c", 0.1876, 0.3721, 0.0326], ["O", "8c", 0.1991, 0.3775, 0.4696]], "relaxed_in": "r²SCAN", "starting_structure": "a calculated one from the Alexandria database", "slab": {"atoms": 44, "thickness_A": 12.5, "surface_cell": {"a": 6.53, "b": 7.45, "gamma": 90.0}}}, "values": {"surface_energy_J_per_m2": 0.71, "work_function_eV": 4.23, "tensile_surface_stress_averaged_over_directions_N_per_m": 1.1, "outer_atoms_move_out_from_slab_middle_A": {"Bi": -0.21}}, "ground_state": {"method": "r²SCAN", "program": "dft", "energy_above_hull_meV_per_atom": 44, "magnetic_order": "none"}, "notes_on_the_results": {"notes": ["The cut breaks 20.6 Bi–O (2.27 to 2.40 Å) bonds per nm², besides 8.2 Bi–O (2.96 Å) contacts, for the two new faces together.", "Another cut of this face gives 0.66 J/m², as the mean of its two sides.", "Another cut of this face gives 0.68 J/m², as the mean of its two sides."]}, "run_times": {"this_property": ["The learned potential PET-OMat, first guess at the structure, which DFT may not use (22 atoms): 9 s on 4 vCPUs (AMD EPYC).", "The learned potential PET-OMat, screening and relaxations of candidate slabs, 4 runs: from 2.7 min (at most 200 atoms, 1 face) to 7.8 min (at most 112 atoms, 13 faces) on 16 vCPUs, summing to 18 min.", "r²SCAN relaxation in a fixed cell, 6 runs (cell with vacuum): from 33 s (44 atoms, 30 k-points, 7 steps) to 6.3 min (66 atoms, 24 k-points, 7 steps) on 16 vCPUs, summing to 20 min.", "r²SCAN single point, 9 runs: from 57 s (44 atoms, 72 k-points, cell with vacuum) to 7.3 min (66 atoms, 54 k-points, cell with vacuum) on 16 vCPUs, summing to 25 min.", "Together these used 17 vCPU-hours.", "These runs were for 6 cuts of its faces together."]}}